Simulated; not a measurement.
{"formula": "Y2CuB4O10", "space_group": "P2_1/c", "property": "band gap and magnetic moments under pressure", "method": {"name": "r²SCAN, from cells of slightly less and more volume with the shape and atoms relaxed, at 0 K", "program": "dft", "known_error": "In our tests of r²SCAN on nine mostly stiff crystals without moments, the gap's dE/d ln V was on average 1.0 eV from the measured one and its dE/dP 7 meV per GPa, though a soft crystal's error per GPa can be many times that, and those tests say nothing of a magnet's slopes."}, "notes": ["The remaining notes are on the crystal's structure and ground state.", "r²SCAN can choose the wrong magnetic order, or give one to a crystal that really has none."], "caution": "The crystal's structure or ground state is in some doubt; see the notes after the results.", "structure": {"cell": {"a": 4.567, "b": 7.258, "c": 9.321, "beta": 90.58}, "sites": [["Y", "4e", 0.0035, 0.1042, 0.6659], ["Cu", "2a", 0, 0, 0], ["B", "4e", 0.4615, 0.7336, 0.082], ["B", "4e", 0.4711, 0.0987, 0.1603], ["O", "4e", 0.2155, 0.5894, 0.3365], ["O", "4e", 0.2315, 0.6125, 0.0432], ["O", "4e", 0.3224, 0.5864, 0.6374], ["O", "4e", 0.3432, 0.1675, 0.2982], ["O", "4e", 0.3563, 0.2203, 0.0447]], "relaxed_in": "r²SCAN", "starting_structure": "a guess, made by putting other elements into another crystal's structure, and relaxing or resizing it with learned potentials"}, "values": {"gap_slope_with_pressure_meV_per_GPa": -7.0, "gap_slope_with_log_volume_eV": 1.41, "least_direct_gap_slope_with_log_volume_eV": 1.18, "log_moment_slope_with_log_volume": 0.1, "hydrostatic_bulk_modulus_GPa": 200}, "ground_state": {"method": "r²SCAN", "program": "dft", "energy_above_hull_meV_per_atom": 3, "band_gap_eV": 1.39, "magnetic_order": "ferromagnetic", "kind_of_order_is_decided_in_this_method": false}, "notes_on_the_results": {"notes": ["With 2% less and more volume (steps of 0.02 in ln V), and the shape and atoms relaxed, in the same magnetic order, the pressure changes by +4.18 and −3.81 GPa, which is a bulk modulus of 200 GPa. Each 1% of volume changes a by 0.38%, b by 0.38% and c by 0.24%, and the angles too.", "The r²SCAN gap changes by −29 meV when squeezed and by +28 meV when stretched, so dE/d ln V is 1.41 eV and dE/dP is −7.0 meV per GPa.", "The least direct gap changes by −25 meV when squeezed and by +23 meV when stretched, so its dE/d ln V is 1.18 eV and its dE/dP is −5.9 meV per GPa.", "The integral of the spin density's size, which is 0.07 μB per atom, changes by −0.20% when squeezed and by +0.21% when stretched, so d ln m/d ln V is 0.10. The net moment doesn't change.", "The remaining notes are on the crystal's structure and ground state.", "The magnetic order is undecided, since the lowest states are too close to rank with confidence.", "Without a U, the gap in r²SCAN of a compound with moments on an open d shell can be several times too narrow."]}, "run_times": {"this_property": ["r²SCAN relaxation in a fixed cell, 7 runs (34 atoms, 120 k-points, spin-polarised): from 37 s (3 steps) to 72 s (5 steps) on 16 vCPUs (AMD EPYC), summing to 6.6 min.", "r²SCAN single point with band energies, 3 runs (34 atoms, 120 k-points, spin-polarised): from 30 s (bands at 47 k-points) to 31 s (bands at 46 k-points) on 16 vCPUs (AMD EPYC), summing to 92 s.", "Together these used 2.2 vCPU-hours."]}}